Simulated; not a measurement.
{"formula": "Cs2RuO2F4", "space_group": "C2/m", "property": "band gap", "method": {"name": "HSE06, without phonons or spin–orbit coupling, but for the values that name the coupling", "program": "dft", "known_error": "In our tests on 13 compounds of Ru, Rh or Os without moments, to which it gave under 2.3 eV, HSE06's gap was always wider than the measured one, by 0.35 eV on average."}, "notes": ["If this gap lies between the filled and the empty d levels of Ru, excitations within that shell can absorb light far below it.", "Coordinates of k are in the reciprocal axes of the conventional cell."], "values": {"band_gap_eV": 3.1, "gap_type": "direct", "valence_top_at": "zone-boundary point k = (0.5, 0.5, −0.5)", "conduction_bottom_at": "zone-boundary point k = (0.5, 0.5, −0.5)", "least_direct_gap_eV": 3.1, "band_gap_with_spin_orbit_eV": 3.1}, "structure": {"cell": {"a": 10.627, "b": 6.347, "c": 4.978, "beta": 90.18}, "sites": [["Cs", "4i", 0.3381, 0, 0.7037], ["Ru", "2a", 0, 0, 0], ["O", "4i", 0.1251, 0, 0.2184], ["F", "8j", 0.0829, 0.2263, 0.7923]], "relaxed_in": "r²SCAN", "starting_structure": "a calculated one from the Alexandria database"}, "ground_state": {"method": "r²SCAN", "program": "dft", "energy_above_hull_meV_per_atom": 0, "band_gap_eV": 1.42, "magnetic_order": "none"}, "notes_on_the_results": {"notes": ["The valence bands are as high at a point near k = (0, 0.4, 0.33), to within 0.01 eV.", "Spin–orbit coupling doesn't change the gap in r²SCAN on this structure, and so is taken not to change HSE06's."]}, "run_times": {"this_property": ["HSE06 single point with band energies (9 atoms, 90 k-points, bands at 4 k-points): 25 s on 16 vCPUs (Intel Xeon).", "r²SCAN+SOC single point with band energies (9 atoms, 50 k-points, with a search for the band edges over many further k-points): 6 s on 16 vCPUs (AMD EPYC).", "Together these used 8.3 vCPU-minutes.", "Of these, the runs added for a study of the band edges with spin–orbit coupling (methods run: r²SCAN+SOC) used 96 vCPU-seconds.", "A calculation may also rest on runs that weren't added for it."]}}